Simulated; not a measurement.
{"formula": "Cs", "space_group": "Fm-3m", "property": "sound speeds, the Debye temperature, and rough estimates of the thermal conductivity", "method": {"name": "Christoffel's equation for sound, starting from the crystal as relaxed in RPBE", "program": "dft", "in_general": "The elastic constants, from strained cells in the ground state's own method, give the speeds and the Debye temperature. Cahill's model gives the conductivity of a glass, and Slack's formula a rough one for the crystal, with no scattering calculated and the anharmonicity guessed from Poisson's ratio. In our test on 51 measured crystals, with r²SCAN's elastic constants, Slack's was typically off by a factor of 2.6, either way. The ground state's own program gives the stresses. Our own scripts fit the elastic constants to them, and apply the published formulas."}, "caution": "Some of these results are doubtful; see the notes after them.", "values": {"longitudinal_sound_speed_of_a_polycrystal_in_km/s": null, "shear_sound_speed_of_a_polycrystal_in_km/s": null, "Debye_mean_of_the_sound_speeds_in_km/s": null, "highest_sound_speed_in_any_direction_in_km/s": null, "lowest_sound_speed_in_any_direction_in_km/s": null, "acoustic_impedance_of_a_polycrystal_in_MRayl": null, "Debye_temperature_from_the_elastic_constants_in_K": null, "least_lattice_thermal_conductivity_at_300_K_by_Cahill's_model_in_W/(m_K)": null, "lattice_thermal_conductivity_at_300_K_by_Slack's_formula_in_W/(m_K)": null}, "structure": {"cell": {"a": 8.086}, "sites": [["Cs", "4a", 0, 0, 0]], "relaxed_in": "RPBE", "starting_structure": "a calculated one from the Materials Project"}, "notes_on_the_results": {"notes": ["Sound, from the elastic constants by the DFT code's RPBE: there are no speeds to give.", "Elastic constants in GPa (atoms relaxed under strains of about 2%): C₁₁ = 1.9, C₁₂ = 1.5, C₄₄ = 1.0.", "Hill's mean would give a bulk modulus of 1.6 GPa and a shear modulus of 0.5 GPa. Those may be far off, and don't count as results, since a strain in the proportions ε₁ = ε₂ = −0.5, ε₃ = 1 costs too little to tell whether the crystal is mechanically stable."]}, "run_times": {"this_calculation": ["RPBE relaxation in a fixed cell for the elastic constants, 2 runs (1 atom, 14×14×14 k-mesh, 1 step): 8 s each on 4 vCPUs (AMD EPYC)."]}}